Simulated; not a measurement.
{"step": "CH3CH* → CH2CH* + H*", "face": "MnP-type RhSi(011)", "about": "Part of a network of reactions for the thermal atomic layer deposition of RhSi on itself. The slab was cut from the crystal at rev-vdW-DF2's lattice (a = 5.570, b = 3.107, c = 6.393 Å), and is 7.0 Å thick, with its lowest 50% of atoms held and Si outermost. In rev-vdW-DF2 it had the lowest surface energy of 38 endings of 9 low-index faces that aren't polar, each in its smallest cell, at chemical potentials midway between those of the film's equilibria with its two neighbouring solids. In rev-vdW-DF2's tests of this slab with Cl, CO and an adatom, a finer k-mesh than the energies' moved an energy of adsorption by up to 0.02 eV (1.2%), and more held layers by 0.05 eV (3.8%), where the percentages are of those energies' mean size. The film is taken to be this form of the crystal, though it may grow in another, or be amorphous.", "method": "Plane-wave PAW DFT in our DFT code. rev-vdW-DF2 made the structures and vibrations, from starts that learned potentials proposed, and r²SCAN+rVV10, optB88-vdW and RPBE are single points on those structures. optB88-vdW is close kin to rev-vdW-DF2, so their agreement shows little, and RPBE has no dispersion, so it binds large fragments too weakly. A star marks what is adsorbed. Each fragment is alone in its cell on a clean face, where a film that grows is crowded and rough. Energies are electronic, with no zero-point energy unless they say so. The slab is Rh48Si48, with its lowest 48 atoms held, in a cell of 1.58 nm² by 25 Å, with a dipole correction. Its k-mesh is 2×2 shifted for structures and 2×2 shifted for energies, which are extrapolated from a Gaussian smearing of 0.2 eV. Each energy had a search for lower electronic states. rev-vdW-DF2's also tested for a magnet, and the other methods have spin only where it found one. Wavenumbers are with the slab held still, so by the reduced mass the stretch of a bond to one of its atoms is too low, by up to about half where that atom is much the lighter. Reactants and products are each at their lowest found, and apart, from runs that aren't among those timed here. Atoms count as bonded within 1.22 times the sum of their covalent radii plus 0.1 Å, and hollows of different stacking aren't told apart.", "search": "The learned potential PET-MAD began 18 scans and 40 guesses with the bonds half made, and refined the lowest, which it also tried at 24 other places. Another learned potential climbed from 32 copies of the lowest tops. DFT tried 4 of the lowest paths, and a lower one may exist. Moves between sites and conformers are taken to be faster than the step. One calculator jumped between all these structures, which is the likely cause of any warning on its trajectory's energy.", "known_errors": ["Against 15 barriers of small molecules on Ru, Rh, Ir and NiAl, derived from measurements (three are those of functionals that match molecular beams, one of them RPBE), the mean absolute error was 0.41 eV (46% of the mean size) in rev-vdW-DF2, 0.50 (55%) in r²SCAN+rVV10, 0.35 (39%) in optB88-vdW and 0.16 (18%) in RPBE. On average rev-vdW-DF2 put the 7 from the gas 0.56 eV (77%) too low, the 5 splittings on the surface 0.29 eV (31%) too low and the 3 recombinations 0.28 eV (22%) too high. In rev-vdW-DF2, 29 differences between them of over 0.2 eV (0.87 on average) were 58% off, and 86% had the right sign. So rev-vdW-DF2 missed our pass mark (0.2 eV and 25%, with differences under 50% off and 85% right in sign). RPBE met it. Trends between faces are barely tested. No measured case had a halogen, a precursor or a large ligand, or was on Mo or a silicide.", "A random 162 steps were searched again on PET-MAD alone, about three times as hard and from another seed. In rev-vdW-DF2 its top was over 0.1 eV lower (about 14% of a typical barrier) in 24, and that much higher in 11. Only 10 of the lower ones were converged saddles that lead to the products, and those were at most 0.5 eV lower.", "As a test of the program alone, VASP made r²SCAN+rVV10 single points on the same structures for 1099 steps of smaller fragments without spin. Its barriers differed from our DFT code's by a mean 0.004 eV (0.6% of their mean size), and by at most 0.03."], "outcome": "The top is a saddle that was converged on DFT's forces, with a negative curvature along its mode. DFT relaxations from its two sides gave the structures before and after it. Those could stop at 0.05 eV/Å, so either may be a shelf and no true minimum.", "top_above_the_reactants_eV": {"rev-vdW-DF2": 0.9, "r²SCAN+rVV10": 0.95, "optB88-vdW": 0.94, "RPBE": 1.02, "range": "0.12 eV, 13% of their mean size (0.05 eV without RPBE)"}, "reaction_energy_eV": {"rev-vdW-DF2": 0.25, "r²SCAN+rVV10": 0.22, "optB88-vdW": 0.14, "RPBE": 0.1, "range": "0.15 eV, 85% of their mean size (0.11 eV without RPBE)", "signs": "agree"}, "rates": {"about": "By transition-state theory, at kT/h over the highest in free energy of the top and the two sides, with no tunnelling, diffusion or count of equivalent paths. Where two fragments meet, a constant is per site, and is to be multiplied by both coverages. The adsorbate's atoms vibrate harmonically on a rigid slab, with imaginary modes and those under 50 cm⁻¹ raised to that, which understates the entropy of what is loosely bound.", "°C": [200, 300, 400], "forward": {"rev-vdW-DF2_zero_point_change_to_the_top_eV": -0.16, "rev-vdW-DF2_prefactor_over_the_top_at_300_°C_per_s": "4.2e+12", "log10_rate_constant_per_s": {"rev-vdW-DF2": [4.7, 6.1, 7.1], "r²SCAN+rVV10": [4.1, 5.6, 6.7], "optB88-vdW": [4.3, 5.8, 6.8], "RPBE": [3.4, 5.1, 6.2], "range": [1.3, 1.0, 0.9], "range_without_RPBE": [0.6, 0.5, 0.4]}}, "backward": {"rev-vdW-DF2_zero_point_change_to_the_top_eV": -0.05, "rev-vdW-DF2_prefactor_over_the_top_at_300_°C_per_s": "6.6e+11", "log10_rate_constant_per_s": {"rev-vdW-DF2": [5.4, 6.5, 7.3], "r²SCAN+rVV10": [4.5, 5.8, 6.7], "optB88-vdW": [3.8, 5.2, 6.2], "RPBE": [2.5, 4.1, 5.3], "range": [2.9, 2.4, 2.0], "range_without_RPBE": [1.6, 1.3, 1.1]}}}, "in_rev-vdW-DF2": {"apart": {"CH3CH*": "C to 1 Rh and 1 Si", "CH2CH*": "C to 1 Si", "H*": "H to 1 Si"}, "along_the_path": {"before": {"eV_against_the_top_on_the_structures_mesh": -0.85, "parting_C3–H5_Å": 1.1, "bonded": "C to 1 Rh and 1 Si"}, "top": {"eV_against_the_top_on_the_structures_mesh": 0.0, "parting_C3–H5_Å": 1.59, "bonded": "C to 1 Rh and 1 Si; C to 1 Rh; H to 2 Rh"}, "after": {"eV_against_the_top_on_the_structures_mesh": -0.61, "parting_C3–H5_Å": 3.83, "bonded": "C to 1 Si; H to 2 Rh"}}, "at_the_top": {"bonds_to_the_slab_Å": {"C1–Si(s)": [1.86], "C1–Rh(s)": [2.26], "C3–Rh(s)": [2.45], "H5–Rh(s)": [1.81, 1.96]}, "own_bonds_Å": {"C1–H2": 1.09, "C1–C3": 1.42, "C3–H4": 1.09, "C3–H6": 1.09}, "bader_charge_e": -0.69, "bader_charges_e": {"C1": -0.75, "H2": 0.05, "C3": -0.07, "H4": 0.07, "H5": -0.03, "H6": 0.06}, "work_function_eV": {"clean": 4.84, "with_it": 4.56}, "d_band_centre_of_the_bonded_atoms_when_clean_eV": -2.06, "largest_move_of_a_slab_atom_Å": 0.3, "wavenumbers_cm-1": "780i 125 231 290 382 501 546 799 928 981 1048 1185 1241 1311 1433 2997 3032 3088", "structure_Å": "C1 0.00 0.00 1.67; H2 -0.95 -0.08 2.21; C3 1.00 -0.97 1.94; H4 2.05 -0.68 1.82; H5 1.27 -1.94 0.72; H6 0.81 -1.72 2.72; Rh(s) -0.08 -1.20 -0.24; Si(s) 0.09 1.21 0.26; Rh(s) 2.52 -2.27 -0.76"}}, "run_times": ["a search for a fragment's poses with the learned potential PET-MAD (102 atoms): 133 s on 16 vCPUs (Intel Xeon).", "a search for a step's saddles with the learned potential PET-MAD (102 atoms): 449 s on 16 vCPUs (AMD EPYC).", "rev-vdW-DF2 search for a saddle and its ends in our DFT code, with the learned potential PET-MAD choosing the steps, 2 runs (102 atoms): 491 to 1,733 s each on 16 vCPUs (AMD EPYC, Intel Xeon).", "rev-vdW-DF2 relaxation of a slab in our DFT code (96 atoms): 34 s on 16 vCPUs (AMD EPYC).", "rev-vdW-DF2 single point on a slab in our DFT code, with a search for lower electronic states, 3 runs (96 to 102 atoms): 30 to 238 s each on 16 vCPUs (AMD EPYC).", "r²SCAN+rVV10 single point on a slab in our DFT code, with a search for lower electronic states, 2 runs (96 to 102 atoms): 138 to 313 s each on 16 vCPUs (AMD EPYC, Intel Xeon).", "optB88-vdW single point on a slab in our DFT code, with a search for lower electronic states, 2 runs (96 to 102 atoms): 26 to 115 s each on 16 vCPUs (AMD EPYC, Intel Xeon).", "RPBE single point on a slab in our DFT code, with a search for lower electronic states, 2 runs (96 to 102 atoms): 19 to 39 s each on 16 vCPUs (AMD EPYC, Intel Xeon).", "searches for saddles and their ends with a learned potential, and not DFT (102 atoms): 14 s on one shared H100.", "rev-vdW-DF2 force constants of an adsorbate by finite differences in our DFT code (102 atoms): 769 s on 16 vCPUs (AMD EPYC)."]}